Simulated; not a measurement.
{"formula": "LaAu4Ga2Al", "space_group": "R-3m", "property": "relaxed structure and formation energy", "method": {"name": "r²SCAN", "program": "our DFT code", "known_error": "On alloys and other crystals with few anions or none in our tests, it missed measured formation enthalpies by 0.05 eV per atom and volumes by 1.5% on average. Its competing phases and elements may have used any of our builds. Put on one zero, their energies agreed within 0.13 meV per atom in nine of ten, but about one magnetic run in fifty ended in another state."}, "notes": ["A learned potential took the relaxation's first steps, and DFT finished it. No distortion of lower symmetry was looked for, except any that an order of spins or orbitals brings, so the crystal may be unstable against one.", "The values with spin–orbit coupling rest on a further run, with no atom moved. All the others leave it out. In our tests on six compounds, our DFT code and VASP differed by 0.01 eV per atom on average in the coupling's effect on the formation energy.", "The hull is built from a list of measured and predicted phases of these elements, in the same method. Most of those were relaxed by a learned potential and then loosely by DFT, which in a few left the potential's cell as it was.", "In our tests the cohesive energies of 22 transition metals missed by 0.4 eV per atom on average, and a compound carries its elements' errors in proportion.", "The states at the Fermi level are averaged over about 0.1 eV.", "A label such as Au1 counts that element's sites, in the structure's order.", "The formation energy is relative to double hcp La, fcc Au, α-Ga and fcc Al.", "Our list of phases has no other structure of this formula, so none was compared."], "values": {"formation_energy_eV_per_atom": -0.517, "energy_above_hull_meV_per_atom": 84, "cohesive_energy_eV_per_atom": 3.88, "band_gap_eV": 0.0, "states_at_fermi_level_per_eV_per_atom": 0.34, "unenhanced_sommerfeld_coefficient_mJ_per_K2_per_mol_of_atoms": 0.8, "density_g_per_cm3": 11.58, "volume_Å3_per_atom": 19.6, "magnetic_order": "none", "formation_energy_with_spin_orbit_eV_per_atom": -0.533, "band_gap_with_spin_orbit_eV": 0.0, "states_at_fermi_level_with_spin_orbit_per_eV_per_atom": 0.34, "dimensions_of_bonding": 3, "is_polar": false, "nearest_neighbours_Å": {"Au–Ga": 2.6, "Au–Al": 2.62, "La–Au": 3.21}, "neighbours": {"La": "6 Au at 3.21 Å and 6 Ga at 3.40 Å", "Au1": "3 Al at 2.68 Å, 6 Au (3 at 2.96 and 3 at 3.21 Å) and 4 Ga at 3.03 Å", "Au2": "3 Ga at 2.60 Å, 1 Al at 2.62 Å, 3 Au at 3.21 Å and 3 La at 3.21 Å", "Ga": "7 Au (3 at 2.60 and 4 at 3.03 Å) and 3 La at 3.40 Å", "Al": "8 Au (2 at 2.62 and 6 at 2.68 Å) [cube]"}, "shortest_distances_of_other_pairs_Å": {"Ga–Al": 3.46}, "lowest_mixture_of_other_formulas": [{"formula": "LaAu3Ga3", "space_group": "Pmmn", "share_of_atoms": 0.583, "formation_energy_eV_per_atom": -0.613, "structure_is_by_analogy": true}, {"formula": "Au7Al4", "space_group": "P2_1/m", "share_of_atoms": 0.172, "formation_energy_eV_per_atom": -0.349, "structure_is_from": "our own calculations"}, {"formula": "La2Au6Al3", "space_group": "R-3c", "share_of_atoms": 0.172, "formation_energy_eV_per_atom": -0.79, "structure_is_by_analogy": true}, {"formula": "La2Au9Al3", "space_group": "C2/c", "share_of_atoms": 0.073, "formation_energy_eV_per_atom": -0.654, "structure_is_from": "Alexandria"}], "energy_above_that_mixture_meV_per_atom": 84}, "structure": {"cell": {"a": 4.473, "c": 27.15}, "sites": [["La", "3a", 0, 0, 0], ["Au", "6c", 0, 0, 0.1401], ["Au", "6c", 0, 0, 0.4034], ["Ga", "6c", 0, 0, 0.2516], ["Al", "3b", 0, 0, 0.5]], "relaxed_in": "r²SCAN", "before_relaxation": {"source": "a calculated one from the Alexandria database", "space_group": "R-3m", "cell": {"a": 4.524, "c": 27.15}, "sites": [["La", "3a", 0, 0, 0], ["Au", "6c", 0, 0, 0.1388], ["Au", "6c", 0, 0, 0.4019], ["Ga", "6c", 0, 0, 0.2527], ["Al", "3b", 0, 0, 0.5]]}}, "notes_on_the_results": {"notes": ["No lower state came from starting with parallel spins."]}, "run_times": {"relaxation_and_ground_state": ["The learned potential PET-MAD, first guess at the structure, which DFT may not use (8 atoms): 12 s on 4 vCPUs (Intel Xeon).", "Our DFT code, r²SCAN single point, 5 runs (8 atoms): from 5 s (50 k-points, spin-polarised) to 13 s (722 k-points) on 4 vCPUs (AMD EPYC), summing to 41 s.", "Our DFT code, r²SCAN relaxation (8 atoms, 338 k-points, 6 steps): 12 s on 16 vCPUs (AMD EPYC).", "Our DFT code, r²SCAN single point with band energies (8 atoms, 338 k-points, bands at 156 k-points): 7 s on 16 vCPUs (AMD EPYC).", "Our DFT code, r²SCAN single point with density of states (8 atoms, 196 k-points, 1,568-point k-mesh for the density of states): 6 s on 16 vCPUs (AMD EPYC).", "Our DFT code, r²SCAN+SOC single point with density of states (8 atoms, 196 k-points, 1,568-point k-mesh for the density of states): 25 s on 16 vCPUs (AMD EPYC).", "Together these used 17 vCPU-minutes."]}}